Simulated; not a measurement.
{"formula": "Ti4VMn", "space_group": "C2/m", "property": "relaxed structure and formation energy", "method": {"name": "r²SCAN", "program": "dft", "known_error": "On magnetic metals in our tests, it missed measured formation enthalpies by 0.08 eV per atom and volumes by 2% on average. Its competing phases and elements may have used any of our builds. Put on one zero, their energies agreed within 0.13 meV per atom in nine of ten, but about one magnetic run in fifty ended in another state."}, "notes": ["A learned potential took the relaxation's first steps, and DFT finished it. No distortion of lower symmetry was looked for, except any that an order of spins or orbitals brings, so the crystal may be unstable against one.", "The hull is built from a list of measured and predicted phases of these elements, in the same method. Most of those were relaxed by a learned potential and then loosely by DFT, which in a few left the potential's cell as it was.", "In our tests the cohesive energies of 22 transition metals missed by 0.4 eV per atom on average, and a compound carries its elements' errors in proportion.", "The states at the Fermi level are averaged over about 0.1 eV.", "A label such as Ti1 counts that element's sites, in the structure's order.", "The formation energy is relative to ω-Ti (lower in r²SCAN than its usual form), bcc V and antiferromagnetic δ-Mn (lower in r²SCAN than its usual form).", "Our list of phases has no other structure of this formula, so none was compared.", "r²SCAN can give a metal moments that are too large, or that the real one lacks, and can choose the wrong order."], "caution": "Some of these results are doubtful; see the notes after them.", "values": {"formation_energy_eV_per_atom": 0.015, "energy_above_hull_meV_per_atom": 89, "cohesive_energy_eV_per_atom": 4.42, "band_gap_eV": 0.0, "states_at_fermi_level_per_eV_per_atom": 1.17, "unenhanced_sommerfeld_coefficient_mJ_per_K2_per_mol_of_atoms": 2.77, "density_g_per_cm3": 5.12, "volume_Å3_per_atom": 16.08, "magnetic_order": "ferrimagnetic", "kind_of_order_is_decided_in_this_method": false, "net_moment_μB_per_formula_unit": 1.7, "dimensions_of_bonding": 3, "is_polar": false, "nearest_neighbours_Å": {"Ti–V": 2.65, "Ti–Mn": 2.73}, "neighbours": {"Ti1": "3 V (2 at 2.71 and 1 at 3.24 Å), 3 Mn (1 at 2.73 and 2 at 3.21 Å) and 8 Ti at 2.77 to 3.09 Å", "Ti2": "3 V (1 at 2.65 and 2 at 3.26 Å), 3 Mn (2 at 2.74 and 1 at 3.19 Å) and 8 Ti at 2.75 to 3.19 Å", "V": "12 Ti (6 at 2.65 to 2.71 and 6 at 3.24 to 3.26 Å) and 2 Mn at 2.80 Å", "Mn": "12 Ti (6 at 2.73 to 2.74 and 6 at 3.19 to 3.21 Å) and 2 V at 2.80 Å"}, "lowest_mixture_of_other_formulas": [{"formula": "Ti", "share_of_atoms": 0.667}, {"formula": "VMn", "space_group": "Pm-3m", "share_of_atoms": 0.333, "formation_energy_eV_per_atom": -0.224, "structure_is_from": "the Materials Project"}], "energy_above_that_mixture_meV_per_atom": 89}, "structure": {"cell": {"a": 9.53, "b": 4.46, "c": 5.597, "beta": 125.81}, "sites": [["Ti", "4i", 0.3353, 0, 0.6802], ["Ti", "4i", 0.3251, 0, 0.1749], ["V", "2a", 0, 0, 0], ["Mn", "2c", 0, 0, 0.5]], "relaxed_in": "r²SCAN", "before_relaxation": {"source": "a calculated one from the Alexandria database", "space_group": "C2/m", "cell": {"a": 9.262, "b": 4.363, "c": 5.527, "beta": 125.79}, "sites": [["Ti", "4i", 0.3082, 0, 0.6698], ["Ti", "4i", 0.3474, 0, 0.1925], ["V", "2a", 0, 0, 0], ["Mn", "2c", 0, 0, 0.5]]}}, "notes_on_the_results": {"notes": ["The magnetic order is undecided, since the lowest states are too close to rank with confidence."]}, "run_times": {"relaxation_and_ground_state": ["The learned potential PET-OMat, first guess at the structure, which DFT may not use (6 atoms): 9 s on 4 vCPUs (AMD EPYC).", "r²SCAN single point, 4 runs (6 atoms, spin-polarised): from 50 s (120 k-points) to 91 s (480 k-points, light settings) on 4 vCPUs (Intel Xeon), summing to 5.0 min.", "r²SCAN single point, 2 runs (6 atoms, 576 k-points, spin-polarised, light settings): 11 to 33 s each on 16 vCPUs.", "r²SCAN relaxation, 5 runs (spin-polarised): from 11 s (6 atoms, 400 k-points, 7 steps) to 2.0 min (12 atoms, 180 k-points, 8 steps) on 16 vCPUs, summing to 3.6 min.", "r²SCAN single point, 5 runs (6 atoms, light settings): from 15 s (525 k-points) to 37 s (525 k-points, spin-polarised) on 4 vCPUs (Intel Xeon), summing to 2.3 min.", "r²SCAN single point, 21 runs (spin-polarised): from 4 s (6 atoms, 560 k-points, light settings) to 65 s (12 atoms, 288 k-points, light settings) on 16 vCPUs, summing to 6.4 min.", "r²SCAN single point with band energies (6 atoms, 972 k-points, bands at 614 k-points, spin-polarised): 32 s on 16 vCPUs (Intel Xeon).", "Together these used 3.5 vCPU-hours."]}}